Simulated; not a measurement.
{"formula": "Al2GeTe4", "space_group": "I-4", "property": "Seebeck coefficient against doping and temperature", "of": {"carriers": "electrons"}, "method": {"name": "Boltzmann equation at a constant relaxation time, on r²SCAN's bands with spin–orbit coupling and without rVV10", "program": "The DFT code and BoltzTraP2 26.3.1", "known_error": "In our tests on 18 doped crystals with gaps under 1 eV in r²SCAN, it missed 76 measured coefficients by 24 μV/K in the median, and nine in ten by under 100."}, "notes": ["Each mass is that of one parabolic band with as many electrons and the same conductivity or Seebeck coefficient. Those are of the electrons alone, and count the undoped crystal's own among them.", "The values without an axis are for grains of all orientations side by side.", "While one sign of carrier conducts, the coefficient depends on how the relaxation time changes with energy, and not on its length. The second set of values has scattering in proportion to the density of states, which in doped crystals missed measurements by more, nearly always falling short, and sometimes had the wrong sign.", "Doping only moves the Fermi level in the static crystal's bands, which is crude at 10²¹ per cm³. Phonon drag and polarons are left out, and whether the crystal can be so doped or so heated isn't calculated.", "The remaining notes are on the crystal's structure and ground state.", "Without spin–orbit coupling, a narrow gap in r²SCAN+rVV10 of a compound of Sb, Te, Hg or Tl can be too wide as well as too narrow."], "caution": "Some of these results are doubtful; see the notes after them.", "values": {"net_doping_per_cm3": [1e+18, 1e+19, 1e+20, 1e+21], "seebeck_coefficient_microvolt_per_K": {"300 K": [-487, -291, -121, -42], "600 K": [-458, -386, -202, -77], "900 K": [-2, -301, -256, -107]}, "seebeck_coefficient_with_scattering_by_density_of_states_microvolt_per_K": {"300 K": [-444, -248, -78, 6], "600 K": [-476, -330, -147, -21], "900 K": [-163, -311, -193, -45]}, "seebeck_coefficient_by_axis_microvolt_per_K": {"a": {"300 K": [-487, -291, -122, -42], "600 K": [-459, -388, -203, -76], "900 K": [-2, -302, -257, -105]}, "c": {"300 K": [-488, -291, -103, -43], "600 K": [-440, -361, -172, -95], "900 K": [-1, -287, -241, -152]}}, "conductivity_over_relaxation_time_1e18_per_ohm_m_s": {"300 K": [0.042, 0.42, 4.1, 37], "600 K": [0.048, 0.4, 4.0, 36], "900 K": [0.34, 0.51, 3.8, 35]}, "conductivity_over_relaxation_time_by_axis_1e18_per_ohm_m_s": {"a": {"300 K": [0.059, 0.59, 5.7, 53], "600 K": [0.068, 0.57, 5.6, 52], "900 K": [0.48, 0.72, 5.5, 50]}, "c": {"300 K": [0.0077, 0.078, 0.76, 3.8], "600 K": [0.008, 0.067, 0.62, 4.0], "900 K": [0.05, 0.075, 0.55, 4.5]}}, "undoped_seebeck_coefficient_microvolt_per_K": {"300 K": 152, "600 K": 86, "900 K": 54}, "undoped_seebeck_coefficient_with_scattering_by_density_of_states_microvolt_per_K": {"300 K": -508, "600 K": -220, "900 K": -121}, "undoped_seebeck_coefficient_by_axis_microvolt_per_K": {"a": {"300 K": 150, "600 K": 87, "900 K": 54}, "c": {"300 K": 188, "600 K": 76, "900 K": 53}}, "undoped_conductivity_over_relaxation_time_1e18_per_ohm_m_s": {"300 K": 2.5e-05, "600 K": 0.026, "900 K": 0.34}, "undoped_conductivity_over_relaxation_time_by_axis_1e18_per_ohm_m_s": {"a": {"300 K": 3.5e-05, "600 K": 0.037, "900 K": 0.48}, "c": {"300 K": 4.9e-06, "600 K": 0.0044, "900 K": 0.05}}, "undoped_carriers_of_each_sign_per_cm3": {"300 K": 280000000000000.0, "600 K": 3e+17, "900 K": 4.1e+18}, "fermi_level_above_the_conduction_band_bottom_eV": {"300 K": [-0.08, -0.02, 0.07, 0.33], "600 K": [-0.22, -0.1, 0.04, 0.31], "900 K": [-0.26, -0.19, -0.01, 0.29]}, "conductivity_mass_in_electron_masses": {"300 K": [0.68, 0.68, 0.69, 0.77], "600 K": [0.7, 0.7, 0.71, 0.78], "900 K": [0.73, 0.73, 0.74, 0.81]}, "seebeck_mass_in_electron_masses": {"300 K": [0.95, 0.95, 0.98, 1.4], "600 K": [1.0, 1.0, 1.1, 1.3], "900 K": [null, 1.1, 1.1, 1.3]}, "highest_power_factor_over_relaxation_time_1e10_W_per_m_K2_s": {"300 K": 6.3, "600 K": 21, "900 K": 40}, "doping_at_that_power_factor_per_cm3": {"300 K": 1e+21, "600 K": 1e+21, "900 K": 1e+21}, "seebeck_coefficient_at_that_power_factor_microvolt_per_K": {"300 K": -42, "600 K": -77, "900 K": -109}, "with_a_coefficient_of_at_least_100_microvolt_per_K": {"highest_power_factor_over_relaxation_time_1e10_W_per_m_K2_s": {"300 K": 6.0, "600 K": 20}, "doping_at_that_power_factor_per_cm3": {"300 K": 1e+20, "600 K": 5e+20}, "seebeck_coefficient_at_that_power_factor_microvolt_per_K": {"300 K": -101, "600 K": -100}}, "gap_of_these_bands_eV": 0.62}, "structure": {"cell": {"a": 6.385, "c": 11.414}, "sites": [["Al", "2a", 0, 0, 0], ["Al", "2c", 0, 0.5, 0.25], ["Ge", "2b", 0, 0, 0.5], ["Te", "8g", 0.2257, 0.2365, 0.8604]], "relaxed_in": "r²SCAN+rVV10", "starting_structure": "a calculated one from the Open Quantum Materials Database"}, "ground_state": {"method": "r²SCAN+rVV10", "program": "dft", "energy_above_hull_meV_per_atom": 98, "magnetic_order": "none"}, "notes_on_the_results": {"notes": ["The undoped crystal's own electrons and holes change the coefficient by 10 μV/K or more up to 10¹⁸ per cm³ at 600 K and up to 10¹⁹ at 900 K, and the second set's often at heavier doping and lower temperature too. Those values hang on the gap, and on giving electrons and holes the same relaxation time. r²SCAN usually makes a gap too narrow. HSE06 gives these bands a gap of 0.88 eV.", "The bands have a gap of 0.62 eV, against a gap of 0.62 eV without spin–orbit coupling.", "Within 0.3 eV of their bottom, the conduction bands have minima at the zone-boundary point k = (0, 0, 1) (one valley). Here k is in the reciprocal axes of the conventional cell. Valleys with a barrier of under 15 meV between them count as one. Where two bands cross, the interpolation can make the crossing look like a valley.", "The sums count the calculated bands' states within 1.2 eV of the band edges, with BoltzTraP2's limit on the Fermi function's argument (fd._FD_XMAX) set to 60. For the second set, our script finds the mean squared velocity at each energy in bins of 0.005 meV, on up to eight randomly shifted k-meshes.", "BoltzTraP2 interpolated the bands from 416 k-points that symmetry leaves distinct, and misses further points near the edges by about 1 meV. As a check, the sums were repeated with those further points in the interpolation, with other random shifts. That changes the given tables of Seebeck coefficients and conductivities by 8% or less, with a coefficient's size taken as at least 86 μV/K and at most 500. A Seebeck mass is also null where the coefficient is under 10 μV/K in size.", "The undoped values hang on the gap, and the coefficient above all on the assumption that electrons and holes have the same relaxation time. At 300, 600 and 900 K the two sets disagree even in its sign, so the bands alone don't settle it. At 300 K they hold only for a perfect crystal, since a real one's defects can outnumber so few carriers.", "The highest power factor is sought among the dopings of 10¹⁷ to 10²¹ per cm³ that give the coefficient the carriers' own sign, and leave the Fermi level within 0.5 eV of the gap. At 300 and 600 K it is still rising at one of those limits. At 300 and 600 K its coefficient is under 100 μV/K in size, so the carriers' own conduction of heat would leave a poor thermoelectric."]}, "run_times": {"this_property": ["r²SCAN single point, 2 runs (7 atoms): 6 s (36 k-points) and 12 s (200 k-points) on 4 vCPUs (AMD EPYC).", "r²SCAN single point with band energies, 2 runs (7 atoms, 5×5×5 k-mesh): 13 s (bands at 88 k-points) and 14 s (bands at 30 k-points) on 4 vCPUs (AMD EPYC).", "r²SCAN+SOC single point with band energies, 3 runs (7 atoms, 75 k-points): from 22 s (bands at 34 k-points) to 57 s (bands at 250 k-points) on 16 vCPUs (Intel Xeon), summing to 2.0 min.", "BoltzTraP2, band interpolation and Boltzmann transport, 2 runs (7 atoms, 12 bands): 20 s (416 irreducible k-points) and 21 s (456 irreducible k-points) on 4 vCPUs (Intel Xeon).", "BoltzTraP2, band interpolation and search for valleys (7 atoms, 12 bands, 416 irreducible k-points): 3 s on 4 vCPUs (Intel Xeon).", "Together these used 38 vCPU-minutes."]}}